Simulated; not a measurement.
{"material": "amorphous Si₀.₆Ti₀.₄O₂ on Si", "family": "amorphous insulators on silicon, germanium and other cubic channels", "design": {"channel": "Si", "host": "Si", "guest": "Ti", "share": 0.4, "nitrogen": 0}, "what": "one cell of amorphous Si₀.₆Ti₀.₄O₂", "formula": "Ti15O74Si22", "method": "Quenched from the melt with the learned potential PET-MAD, which also gave the vibrations, and relaxed with its cell in r²SCAN (our DFT code). The gap with vibrations is from one snapshot, so its difference from the gap at rest is noisy. A gap is at Γ. It passes over one filled level for every 20 anions, and up to as many empty ones that are spread over fewer than ten atoms. The optical permittivity is from r²SCAN in VASP.", "check_against_measurements": {"summary": "This method failed its check, against internal photoemission from one group on 12 channels and photoemission from seven groups on silicon. Between channels, a change in the insulator's conduction edge over the channel's valence edge was 0.68 eV off (root mean square), where 0.5 was allowed and predicting no change gives 0.70. A change of insulator was 0.69 eV off for electrons, against 0.64, and 0.87 for holes, against 0.92. Without silica, both were about twice as far off as predicting no change. Against internal photoemission, the conduction edges of insulators other than silica lay 0.5 eV too low on silicon, on average, and 0.5 eV too high on germanium. Barriers for holes were 0.7 eV too high on average, and Al₂O₃'s and HfO₂'s on silicon 0.9 to 2.3 eV too high. Nine of the alloy channels weren't compared, SiGe among them. The channel's gap, which the barrier for electrons subtracts, is unchecked, as are the density, the permittivity and the bonds.", "properties": {}}, "caveats": ["By our own rule, a cell is partly crystallised if its cations' strongest Bragg peak is over half a perfect crystal's. Glassy ones have 0.15 to 0.4 of it, and some lie between.", "The hybrid's gaps of these glasses can miss those of real films by about 2 eV either way. Silica's is 9.9 eV against a measured 8.9 (Afanas'ev and Stesmans, 2000)."], "quench_ps": 13.8, "partly_crystallised": false, "density_g_cm3": 2.355, "optical_permittivity_zz": 2.639, "gap_ev": {"r2scan": 4.375, "hse06": 5.684, "dielectric_dependent_pbe0": 7.827, "dielectric_dependent_pbe0_with_vibrations": 7.475}, "cations": {"Si": {"anions_around": 4.0, "median_bond_angstrom": 1.622}, "Ti": {"anions_around": 4.467, "median_bond_angstrom": 1.82}}, "largest_force_left_ev_angstrom": 0.036, "structure_from_learned_potential": {"lattice_angstrom": [[12.045, 0.0, 0.0], [0.0, 12.045, 0.0], [0.0, 0.0, 12.045]], "sites_fractional": [["O", 0.3516, 0.4193, 0.3732], ["O", 0.8626, 0.6968, 0.1443], ["O", 0.0869, 0.9125, 0.0124], ["Si", 0.0345, 0.1563, 0.7005], ["O", 0.6206, 0.4292, 0.8769], ["Ti", 0.2395, 0.8015, 0.7875], ["Si", 0.5556, 0.3181, 0.9145], ["O", 0.5683, 0.7013, 0.3698], ["O", 0.6567, 0.0813, 0.6092], ["O", 0.9984, 0.5464, 0.0613], ["O", 0.7604, 0.4448, 0.4657], ["O", 0.8587, 0.7885, 0.7142], ["O", 0.2256, 0.3258, 0.0469], ["O", 0.184, 0.5498, 0.4177], ["O", 0.9092, 0.146, 0.654], ["Ti", 0.9976, 0.4284, 0.7582], ["Si", 0.5287, 0.0809, 0.5682], ["Ti", 0.7794, 0.8181, 0.172], ["O", 0.961, 0.7264, 0.9522], ["Ti", 0.1148, 0.3066, 0.1519], ["O", 0.3838, 0.6485, 0.9887], ["Si", 0.3567, 0.9134, 0.5667], ["Si", 0.9759, 0.6775, 0.0776], ["Si", 0.3362, 0.0101, 0.946], ["O", 0.4075, 0.9818, 0.0577], ["O", 0.3667, 0.2046, 0.3997], ["O", 0.1313, 0.1374, 0.6042], ["O", 0.4648, 0.1918, 0.6127], ["Si", 0.2903, 0.6136, 0.8986], ["O", 0.2277, 0.0862, 0.9775], ["O", 0.6727, 0.8734, 0.4793], ["O", 0.1222, 0.1684, 0.2108], ["Si", 0.6936, 0.3404, 0.4155], ["O", 0.0769, 0.9467, 0.2271], ["O", 0.4211, 0.8203, 0.4961], ["O", 0.7597, 0.234, 0.4652], ["Ti", 0.0961, 0.5586, 0.5371], ["O", 0.4676, 0.6306, 0.1911], ["Si", 0.138, 0.0289, 0.5212], ["O", 0.0802, 0.7917, 0.7726], ["O", 0.9251, 0.0932, 0.2544], ["Si", 0.533, 0.735, 0.2441], ["O", 0.6143, 0.723, 0.639], ["O", 0.0045, 0.5812, 0.7908], ["O", 0.972, 0.3447, 0.1072], ["Ti", 0.6323, 0.244, 0.1755], ["Si", 0.3713, 0.9296, 0.1779], ["Si", 0.1255, 0.8647, 0.1332], ["Si", 0.6876, 0.5268, 0.9421], ["O", 0.4146, 0.3187, 0.9121], ["O", 0.9745, 0.1189, 0.0218], ["O", 0.0881, 0.0694, 0.4047], ["Ti", 0.9812, 0.811, 0.6157], ["O", 0.1692, 0.3412, 0.4776], ["Si", 0.9251, 0.4393, 0.0215], ["Ti", 0.7921, 0.1235, 0.5586], ["O", 0.5932, 0.5752, 0.0264], ["O", 0.3452, 0.383, 0.595], ["O", 0.169, 0.6749, 0.9188], ["O", 0.2829, 0.2469, 0.7418], ["O", 0.0646, 0.2855, 0.7286], ["O", 0.4558, 0.8441, 0.235], ["O", 0.2908, 0.8947, 0.8911], ["O", 0.7253, 0.6186, 0.8511], ["Ti", 0.5658, 0.7728, 0.5038], ["Si", 0.4405, 0.1138, 0.3358], ["O", 0.4574, 0.9814, 0.6258], ["O", 0.7388, 0.1539, 0.1267], ["O", 0.2805, 0.8578, 0.6609], ["O", 0.4063, 0.0738, 0.8521], ["O", 0.8367, 0.014, 0.4704], ["Ti", 0.8641, 0.0762, 0.1185], ["O", 0.8879, 0.8058, 0.497], ["Si", 0.2176, 0.4238, 0.3796], ["Ti", 0.7446, 0.6894, 0.7145], ["O", 0.5238, 0.1679, 0.2441], ["O", 0.6909, 0.3367, 0.2809], ["O", 0.7935, 0.4751, 0.013], ["O", 0.0598, 0.9371, 0.581], ["O", 0.9579, 0.3943, 0.8986], ["O", 0.0546, 0.071, 0.8023], ["O", 0.2574, 0.8629, 0.1531], ["Ti", 0.0845, 0.0489, 0.9489], ["O", 0.2664, 0.9906, 0.5017], ["O", 0.8212, 0.9353, 0.0866], ["Si", 0.8005, 0.8889, 0.4391], ["O", 0.4064, 0.4553, 0.0747], ["Ti", 0.419, 0.3274, 0.4742], ["O", 0.5671, 0.231, 0.8158], ["O", 0.9619, 0.5134, 0.4915], ["O", 0.3606, 0.0283, 0.2693], ["O", 0.6399, 0.7676, 0.1694], ["O", 0.5669, 0.3452, 0.4598], ["Si", 0.056, 0.07, 0.2763], ["Si", 0.8474, 0.4875, 0.5565], ["Ti", 0.4201, 0.1974, 0.7675], ["Si", 0.0457, 0.6896, 0.856], ["O", 0.5871, 0.2957, 0.0423], ["Si", 0.3256, 0.3908, 0.9871], ["O", 0.882, 0.4099, 0.6632], ["O", 0.7949, 0.5957, 0.6132], ["O", 0.519, 0.0617, 0.4342], ["O", 0.2722, 0.4812, 0.901], ["O", 0.0737, 0.6991, 0.5749], ["O", 0.3213, 0.6719, 0.7817], ["Si", 0.4659, 0.5768, 0.0698], ["O", 0.8056, 0.8691, 0.3075], ["O", 0.134, 0.4671, 0.6612], ["Ti", 0.2081, 0.3293, 0.6291], ["O", 0.076, 0.7402, 0.1425], ["O", 0.1571, 0.3957, 0.2623]]}, "structure_after_r2scan": {"lattice_angstrom": [[11.75, -0.212, -0.362], [-0.212, 12.661, 0.064], [-0.362, 0.064, 11.958]], "sites_fractional": [["O", 0.3525, 0.4161, 0.3853], ["O", 0.8367, 0.7115, 0.1161], ["O", 0.0657, 0.9138, 0.9949], ["Si", 0.0383, 0.1649, 0.699], ["O", 0.5933, 0.4308, 0.8753], ["Ti", 0.2437, 0.8012, 0.7903], ["Si", 0.5239, 0.3253, 0.9146], ["O", 0.5546, 0.7092, 0.3789], ["O", 0.6713, 0.0727, 0.6095], ["O", 0.9801, 0.5559, 0.0843], ["O", 0.7984, 0.4151, 0.4603], ["O", 0.8731, 0.7454, 0.7019], ["O", 0.2131, 0.3341, 0.0602], ["O", 0.185, 0.533, 0.4453], ["O", 0.9071, 0.167, 0.6488], ["Ti", 0.0248, 0.4264, 0.7662], ["Si", 0.5439, 0.0931, 0.5586], ["Ti", 0.7706, 0.829, 0.1639], ["O", 0.9497, 0.7023, 0.9344], ["Ti", 0.1067, 0.3077, 0.1644], ["O", 0.391, 0.6437, 0.9833], ["Si", 0.3617, 0.9332, 0.5801], ["Si", 0.9566, 0.681, 0.0696], ["Si", 0.3389, 0.9991, 0.9513], ["O", 0.4147, 0.9747, 0.0669], ["O", 0.3857, 0.2101, 0.3834], ["O", 0.1183, 0.1311, 0.5994], ["O", 0.4964, 0.2055, 0.593], ["Si", 0.2807, 0.6132, 0.9023], ["O", 0.2311, 0.0714, 0.98], ["O", 0.6841, 0.8744, 0.4695], ["O", 0.1151, 0.1731, 0.2214], ["Si", 0.7064, 0.3319, 0.4033], ["O", 0.0596, 0.9606, 0.206], ["O", 0.4353, 0.8547, 0.5123], ["O", 0.7453, 0.2157, 0.4476], ["Ti", 0.1104, 0.5696, 0.565], ["O", 0.4702, 0.6355, 0.1917], ["Si", 0.1293, 0.0249, 0.5256], ["O", 0.0817, 0.7892, 0.7756], ["O", 0.9112, 0.0953, 0.247], ["Si", 0.5213, 0.7422, 0.2499], ["O", 0.6214, 0.7264, 0.6365], ["O", 0.0316, 0.5815, 0.7673], ["O", 0.9662, 0.3514, 0.1094], ["Ti", 0.6362, 0.2415, 0.1633], ["Si", 0.3638, 0.9296, 0.1826], ["Si", 0.1055, 0.875, 0.1215], ["Si", 0.6767, 0.5192, 0.9398], ["O", 0.3859, 0.3346, 0.9189], ["O", 0.9743, 0.1179, 0.0198], ["O", 0.0789, 0.0508, 0.4011], ["Ti", 0.9966, 0.7984, 0.6127], ["O", 0.1793, 0.3264, 0.4886], ["Si", 0.9245, 0.4479, 0.0265], ["Ti", 0.8003, 0.1186, 0.5451], ["O", 0.5975, 0.5674, 0.0338], ["O", 0.3695, 0.376, 0.6034], ["O", 0.1661, 0.6755, 0.9308], ["O", 0.2997, 0.2136, 0.7204], ["O", 0.0839, 0.2838, 0.7372], ["O", 0.4342, 0.8378, 0.2456], ["O", 0.2894, 0.8836, 0.9054], ["O", 0.7156, 0.6067, 0.8486], ["Ti", 0.5701, 0.7862, 0.5059], ["Si", 0.4481, 0.1153, 0.3264], ["O", 0.4559, 0.0209, 0.6369], ["O", 0.7369, 0.1647, 0.0956], ["O", 0.3012, 0.8715, 0.6785], ["O", 0.4091, 0.0556, 0.8558], ["O", 0.8526, 0.0088, 0.4721], ["Ti", 0.8537, 0.0785, 0.1042], ["O", 0.897, 0.8039, 0.4911], ["Si", 0.2166, 0.4181, 0.397], ["Ti", 0.7448, 0.6646, 0.7087], ["O", 0.536, 0.158, 0.2354], ["O", 0.7033, 0.3326, 0.2677], ["O", 0.7878, 0.4634, 0.0029], ["O", 0.0634, 0.9302, 0.59], ["O", 0.9789, 0.422, 0.9075], ["O", 0.0487, 0.0779, 0.7988], ["O", 0.2405, 0.8759, 0.1487], ["Ti", 0.0793, 0.0495, 0.9458], ["O", 0.263, 0.9979, 0.5129], ["O", 0.7988, 0.9442, 0.077], ["Si", 0.8144, 0.8898, 0.4326], ["O", 0.399, 0.4644, 0.0865], ["Ti", 0.4361, 0.3234, 0.4735], ["O", 0.5389, 0.2347, 0.8244], ["O", 0.9646, 0.5423, 0.522], ["O", 0.3603, 0.0276, 0.2687], ["O", 0.6258, 0.7876, 0.1795], ["O", 0.5813, 0.357, 0.4437], ["Si", 0.0456, 0.0709, 0.2713], ["Si", 0.8532, 0.4797, 0.566], ["Ti", 0.4302, 0.1559, 0.7447], ["Si", 0.0463, 0.6826, 0.8489], ["O", 0.5681, 0.3024, 0.0431], ["Si", 0.3103, 0.4017, 0.9987], ["O", 0.9011, 0.4076, 0.6723], ["O", 0.7631, 0.5578, 0.6136], ["O", 0.5249, 0.0601, 0.4294], ["O", 0.2495, 0.4881, 0.9121], ["O", 0.1089, 0.7119, 0.5757], ["O", 0.3032, 0.6681, 0.7816], ["Si", 0.4692, 0.5766, 0.0741], ["O", 0.8215, 0.874, 0.2998], ["O", 0.1572, 0.4599, 0.6693], ["Ti", 0.232, 0.33, 0.6357], ["O", 0.0536, 0.7558, 0.1355], ["O", 0.1463, 0.3941, 0.2784]]}, "run_times": ["r²SCAN and HSE06 on the channel's crystal in our DFT code (8 atoms): 26 s on 16 vCPUs (Intel Xeon).", "melt, quench and vibrations of the glass with PET-MAD, 6 runs (111 atoms): 844 to 1,694 s each on 4 vCPUs (AMD EPYC, Intel Xeon).", "r²SCAN relaxation of the glass in our DFT code, 6 runs (111 atoms): 128 to 650 s each on 16 vCPUs (AMD EPYC).", "levels of the glass in our DFT code, once with HSE06 and twice with dielectric-dependent PBE0, 6 runs (111 atoms): 292 to 588 s each on 16 vCPUs (AMD EPYC, Intel Xeon).", "melt and quench of the insulator on the channel with PET-MAD, 10 runs (224 atoms): 912 to 1,207 s each on 16 vCPUs (AMD EPYC, Intel Xeon).", "r²SCAN relaxation of the stack in our DFT code, 10 runs (224 atoms): 100 to 303 s each on 16 vCPUs (AMD EPYC, Intel Xeon)."]}